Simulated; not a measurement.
{"formula": "C17H14N2O2", "space_group": "P-1", "property": "spin–orbit splittings at the band edges", "method": {"name": "r²SCAN with spin–orbit coupling", "program": "dft", "known_error": "In our tests on 11 semiconductors with no atom heavier than tellurium, r²SCAN's split-off energies were typically 5% under the measured ones (in Carrier and Wei, arXiv:cond-mat/0403409), while its gaps are usually too narrow, and its spin splittings have had only one test against measurement (Sakano et al., arXiv:1205.3005)."}, "notes": ["The bands, and so the gap, were made self-consistent with spin–orbit coupling, with no atom moved.", "The crystal has an inversion, which with time reversal keeps every level twofold, so no band's spins are split.", "Coordinates of k are in the reciprocal axes of the conventional cell.", "The remaining notes are on the crystal's structure and ground state.", "In a crystal of molecules, the gap in r²SCAN+rVV10 was typically 35 to 45% narrower than by G₀W₀ in our tests."], "structure": {"cell": {"a": 7.292, "b": 9.235, "c": 10.462, "alpha": 106.82, "beta": 97.11, "gamma": 102.3}, "sites": [["C", "2i", 0.005, 0.3388, 0.1231], ["C", "2i", 0.0568, 0.7007, 0.5545], ["C", "2i", 0.1246, 0.2933, 0.0267], ["C", "2i", 0.1309, 0.7169, 0.6884], ["C", "2i", 0.1669, 0.667, 0.4561], ["C", "2i", 0.1843, 0.1049, 0.1289], ["C", "2i", 0.2121, 0.1784, 0.0278], ["C", "2i", 0.2619, 0.1493, 0.652], ["C", "2i", 0.2673, 0.9343, 0.2442], ["C", "2i", 0.2929, 0.3046, 0.7323], ["C", "2i", 0.3136, 0.701, 0.7252], ["C", "2i", 0.3492, 0.6491, 0.4912], ["C", "2i", 0.3893, 0.6942, 0.1683], ["C", "2i", 0.4056, 0.0729, 0.6602], ["C", "2i", 0.4218, 0.6662, 0.6256], ["C", "2i", 0.4195, 0.8495, 0.2504], ["C", "2i", 0.467, 0.3822, 0.8224], ["H", "2i", 0.0869, 0.2883, 0.4714], ["H", "2i", 0.1095, 0.6508, 0.3508], ["H", "2i", 0.1404, 0.3582, 0.9557], ["H", "2i", 0.1232, 0.8577, 0.2258], ["H", "2i", 0.1258, 0.0873, 0.5827], ["H", "2i", 0.1843, 0.3676, 0.7269], ["H", "2i", 0.2533, 0.6334, 0.0983], ["H", "2i", 0.3021, 0.1418, 0.956], ["H", "2i", 0.2882, 0.0319, 0.3381], ["H", "2i", 0.3694, 0.7163, 0.8303], ["H", "2i", 0.3828, 0.9524, 0.5964], ["H", "2i", 0.4349, 0.6236, 0.4142], ["H", "2i", 0.4357, 0.3467, 0.3467], ["H", "2i", 0.49, 0.5032, 0.885], ["O", "2i", 0.0724, 0.5533, 0.8698], ["O", "2i", 0.2802, 0.9966, 0.1321], ["N", "2i", 0.0164, 0.7496, 0.7891], ["N", "2i", 0.0748, 0.1381, 0.2164]], "relaxed_in": "r²SCAN+rVV10", "starting_structure": "a measured one from the Crystallography Open Database"}, "values": {"r²SCAN_gap_without_the_coupling_eV": 2.64, "r²SCAN_gap_with_the_coupling_eV": 2.64, "valence_top_at": "zone-boundary point k = (0.5, 0, −0.5)", "conduction_bottom_at": "zone-boundary point k = (0.5, −0.5, 0.5)", "valence_spin_splitting_meV": 0, "valence_spin_splitting_coefficient_α_eV_Å": 0, "conduction_spin_splitting_meV": 0, "conduction_spin_splitting_coefficient_α_eV_Å": 0}, "ground_state": {"method": "r²SCAN+rVV10", "program": "dft", "energy_above_hull_meV_per_atom": 237, "magnetic_order": "none"}, "notes_on_the_results": {"notes": ["Without the coupling, neither edge is a threefold level that lies clear of the other bands, so no split-off energy is given."]}, "run_times": {"this_property": ["r²SCAN single point, 2 runs (70 atoms): 36 s (24 k-points) and 45 s (60 k-points) on 16 vCPUs (Intel Xeon).", "r²SCAN single point with band energies, 2 runs (70 atoms, 24 k-points): 35 s (bands at 80 k-points) and 43 s (bands at 82 k-points) on 16 vCPUs (Intel Xeon).", "r²SCAN+SOC single point with band energies (70 atoms, 24 k-points, with a search for the band edges over many further k-points): 67 s on 16 vCPUs (Intel Xeon).", "Together these used 60 vCPU-minutes."]}}